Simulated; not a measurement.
{"formula": "CaIn6", "space_group": "P4/nbm", "property": "electric field gradients and quadrupole couplings", "method": {"name": "r²SCAN", "program": "dft", "known_error": "In our tests on 74 crystals, 83 quadrupole couplings of various elements lay typically 10% from the measured ones, and within 25% four times in five, though small ones can be far off."}, "notes": ["The gradients are for atoms at rest. Vzz is the tensor's principal value of largest size. A coupling is the size of eQVzz/h, for the isotope's tabulated quadrupole moment Q (Stone, IAEA, INDC(NDS)-0833, 2021). A site's number counts its element's sites in the structure's order.", "Spin–orbit coupling is left out, which can move the gradients at and beside In. In our tests it moved some heavy elements' by next to nothing, and Bi's in Bi₂Se₃ by over half."], "caution": "Some of these results are doubtful; see the notes after them.", "values": {"sites": {"Ca": {"Vzz_1e21_V_per_m2": -0.69, "asymmetry": 0.0, "isotope": "43Ca", "quadrupole_coupling_size_MHz": 0.685, "highest_NQR_line_MHz": 0.147}, "In1": {"Vzz_1e21_V_per_m2": -2.24, "asymmetry": 0.0, "Vzz_axis": "along c (towards a neighbouring In)", "isotope": "115In", "quadrupole_coupling_size_MHz": 41.9, "highest_NQR_line_MHz": 6.98}, "In2": {"Vzz_1e21_V_per_m2": -11.9, "asymmetry": 0.57, "Vzz_axis": "towards a neighbouring In", "isotope": "115In", "quadrupole_coupling_size_MHz": 222, "highest_NQR_line_MHz": 36.1}}}, "structure": {"origin_choice": 2, "cell": {"a": 6.682, "c": 8.578}, "sites": [["Ca", "2c", 0.75, 0.25, 0], ["In", "4g", 0.25, 0.25, 0.1622], ["In", "8m", 0.078, 0.922, 0.3531]], "relaxed_in": "r²SCAN", "starting_structure": "a calculated one from the Alexandria database"}, "ground_state": {"method": "r²SCAN", "program": "dft", "energy_above_hull_meV_per_atom": 8, "magnetic_order": "none"}, "notes_on_the_results": {"notes": ["By Löwdin's projections, In1's p orbital along the axis of Vzz holds 0.75 electrons, and the two across it 0.77 each on average; In2's p orbital along the axis of Vzz holds 0.75 electrons, and the two across it 0.56 each on average. These counts move charge from anions to cations, so they compare only between sites with like neighbours, and to about 0.03 electron. In our tests an imbalance of under 0.2 electron followed the gradient poorly.", "At Ca, a coarser mesh of k-points may change the gradient by up to a quarter, or by 0.04 × 10²¹ V/m² where it is small."]}, "run_times": {"this_property": ["r²SCAN single point with electric field gradients (14 atoms, 490 k-points): 13 s on 16 vCPUs (AMD EPYC).", "r²SCAN single point with electric field gradients (14 atoms, 256 k-points): 31 s on 4 vCPUs (AMD EPYC).", "r²SCAN single point (14 atoms, 256 k-points): 42 s on 4 vCPUs (AMD EPYC).", "Together these used 8.3 vCPU-minutes."]}}